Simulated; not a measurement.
{"formula": "ScNi4Sn6", "space_group": "I-42m", "property": "orbital make-up of the electronic states", "method": {"name": "r²SCAN, with Löwdin's projections of the states", "program": "our DFT code", "known_error": "In our tests on 61 crystals, our DFT code and VASP agreed within 0.05 eV on a centre and 1 point on a share nine times in ten, but another choice of orbitals often changes a share by 10 to 60% of itself, and typically moves a centre by 0.1 eV, or by 0.3 for an early metal's d and 0.7 for a metal's p."}, "notes": ["Our DFT code projects the states on free atoms' orbitals, made orthogonal by Löwdin's method, and our own script averages over energy, so counts and shares are approximate.", "A shell's centre is the mean energy of the middle 80% of its filled states, over all its element's atoms, and its marks are the means around their 10% and 90% points. Its count includes its share of the bonds, so a formally empty shell has one too.", "Energies are from the Fermi level, and states are counted down to −12 eV, or −17 for Sc 3d, Sn 5s and Sn 5p. A shell may have gaps between its marks, so its centre is a mean and needn't be a level. Weight in a distant band can pull a mark far out, and the centre too.", "Densities of states are of both spins, and are converged to about 5%, except beside narrow peaks and in dips. Those at the Fermi level are averaged over about 0.1 eV, so beside a steep edge they take in its tail.", "The rest of the states lies in shells that aren't named, such as most elements' outer s, or in no orbital, as between the atoms. Most metals' empty p shells aren't projected on, so their neighbours' counts and shares take in part of that weight.", "The d shell of Sc is wide enough to take in part of the neighbours' states, so its weight in the filled states and at the Fermi level can be too high.", "These states are calculated without spin–orbit coupling, which would split Sn 5p.", "The remaining notes are on the crystal's structure and ground state.", "r²SCAN puts grey tin, the reference for Sn, about 0.1 eV per atom too far below white tin, the metal (against the real difference in Mehl et al., arXiv:2010.07168). So a metal's formation energy can be about 0.1 eV too high for each Sn atom, as our fit to measured intermetallics also finds, with a wide scatter. That changes its energy above the hull only where elemental Sn is a competing phase."], "structure": {"cell": {"a": 6.734, "c": 9.221}, "sites": [["Sc", "2a", 0, 0, 0], ["Ni", "8i", 0.1834, 0.1834, 0.4343], ["Sn", "4c", 0, 0.5, 0], ["Sn", "8i", 0.1622, 0.1622, 0.7139]], "relaxed_in": "r²SCAN", "starting_structure": "a calculated one from the Open Quantum Materials Database"}, "values": {"filled_shells": {"Sc 3d": {"electrons_per_atom": 1.8, "centre_eV": -2.09, "lower_mark_eV": -6.2, "upper_mark_eV": -0.2}, "Ni 3d": {"electrons_per_atom": 9.0, "centre_eV": -2.44, "lower_mark_eV": -3.8, "upper_mark_eV": -1.3}, "Sn 5s": {"electrons_per_atom": 1.5, "centre_eV": -7.94, "lower_mark_eV": -10.6, "upper_mark_eV": -3.3}, "Sn 5p": {"electrons_per_atom": 2.8, "centre_eV": -3.87, "lower_mark_eV": -8.1, "upper_mark_eV": -1.1}}, "states_at_the_fermi_level_per_eV_per_atom": 0.5, "mean_states_per_eV_per_atom_in_ranges_from_the_fermi_level": {"−1.5 to 0 eV": 0.43, "−0.3 to 0 eV": 0.54, "0 to 0.3 eV": 0.56, "0 to 1.5 eV": 0.59}, "shares_at_the_fermi_level_percent": {"Ni 3d": 34, "Sn 5p": 32, "Sc 3d": 17, "Sn 5s": 11, "the rest": 5}, "states_at_the_fermi_level_per_eV_per_atom_of_its_element": {"Sc 3d": 0.94, "Ni 3d": 0.46, "Sn 5s": 0.1, "Sn 5p": 0.29}}, "ground_state": {"method": "r²SCAN", "program": "our DFT code", "energy_above_hull_meV_per_atom": 102, "magnetic_order": "none"}, "notes_on_the_results": {"notes": ["Within 1.5 eV of the Fermi level the density of states, per eV and atom and averaged over about 0.1 eV, is highest (1.14) at the upper end of that range. Within 1.5 eV of the Fermi level it is lowest (0.32) at +0.85 eV."]}, "run_times": {"this_property": ["Our DFT code, r²SCAN single point with density of states (11 atoms, 8×8×8 k-mesh, 14×14×14 k-mesh for the density of states): 44 s on 16 vCPUs (AMD EPYC)."]}}